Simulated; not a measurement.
{"formula": "TlCuPuS3", "space_group": "Cmcm", "property": "relaxed structure and formation energy", "method": {"name": "r²SCAN", "program": "dft", "known_error": "On compounds of Pa to Cm in our tests, with or without rVV10, it missed over 50 measured formation enthalpies by 0.07 to 0.08 eV per atom and 147 volumes by 2.2% on average."}, "notes": ["A learned potential took the relaxation's first steps, and DFT finished it. No distortion of lower symmetry was looked for, except any that an order of spins or orbitals brings, so the crystal may be unstable against one.", "The values with spin–orbit coupling rest on a further run, with no atom moved and the spins started along c. All the others leave it out. With Pa to Cm we haven't tested the coupling's effect on the formation energy against measurement, and it can differ much between functionals and between programs.", "The hull is built from a list of measured and predicted phases of these elements, in the same method. Most of those were relaxed by a learned potential and then loosely by DFT, which in a few left the potential's cell as it was.", "In our tests the cohesive energies of 22 transition metals missed by 0.4 eV per atom on average, and a compound carries its elements' errors in proportion.", "In our tests the cohesive energies of Th to Cm missed by up to 1 eV per atom.", "Without spin–orbit coupling, which lowers free atoms of Tl, Pb, Bi and Po, the cohesive energy is too high.", "The density takes Pu's mass number as 244.", "A label such as S1 counts that element's sites, in the structure's order.", "Our list of phases has no other structure of this formula, so none was compared.", "A partly filled 5f shell has several states in r²SCAN, and a calculation can end in one that is up to 0.1 eV per atom above the lowest, with another gap and another ranking of the magnetic orders.", "The moments on plutonium are the spins alone, without the orbital moment, which opposes the spin and is usually as large or larger. The real moments on plutonium, and their order, may be quite different, or they may vanish. With five 5f electrons plutonium's real moment is about 1 μB at most, and with six it is zero, so a larger spin here doesn't mean a larger real moment.", "Plutonium has no stable isotope, so this crystal is radioactive.", "r²SCAN can choose the wrong magnetic order, or give one to a crystal that really has none."], "caution": "Some of these results are doubtful; see the notes after them.", "values": {"formation_energy_eV_per_atom": -1.195, "energy_above_hull_meV_per_atom": 0, "cohesive_energy_eV_per_atom": 4.21, "band_gap_eV": 0.28, "gap_is_direct": false, "least_direct_gap_eV": 0.47, "density_g_per_cm3": 7.05, "volume_Å3_per_atom": 23.87, "magnetic_order": "ferromagnetic", "kind_of_order_is_decided_in_this_method": false, "net_moment_μB_per_formula_unit": 4.0, "formation_energy_with_spin_orbit_eV_per_atom": -1.174, "band_gap_with_spin_orbit_eV": 0.22, "dimensions_of_bonding": 3, "is_polar": false, "nearest_neighbours_Å": {"Cu–S": 2.29, "Pu–S": 2.7, "Tl–S": 3.26}, "neighbours": {"Tl": "8 S (2 at 3.26, 4 at 3.35 and 2 at 3.64 Å) and 2 Cu at 3.64 Å", "Cu": "4 S (2 at 2.29 and 2 at 2.39 Å), 4 Pu at 3.30 Å and 2 Tl at 3.64 Å [CuS₄ tetrahedron, angles 107 to 117°]", "Pu": "6 S (4 at 2.70 and 2 at 2.71 Å) [PuS₆ octahedron, angles 85 to 95°]", "S1": "2 Cu at 2.39 Å (113° apart), 2 Pu at 2.71 Å and 2 Tl at 3.26 Å", "S2": "1 Cu at 2.29 Å, 2 Pu at 2.70 Å and 3 Tl (2 at 3.35 and 1 at 3.64 Å)"}, "shortest_distances_of_other_pairs_Å": {"Tl–Tl": 3.99, "Cu–Cu": 3.99, "Pu–Pu": 3.99}, "lowest_mixture_of_other_formulas": [{"formula": "Tl2Cu2PuS4", "space_group": "C2/m", "share_of_atoms": 0.7, "formation_energy_eV_per_atom": -0.923, "structure_is_from": "Alexandria"}, {"formula": "Pu3S5", "space_group": "Pnma", "share_of_atoms": 0.178, "formation_energy_eV_per_atom": -2.052, "structure_is_by_analogy": true}, {"formula": "TlPu2S6", "space_group": "Immm", "share_of_atoms": 0.1, "formation_energy_eV_per_atom": -1.36, "structure_is_by_analogy": true}, {"formula": "CuS", "space_group": "R-3m", "share_of_atoms": 0.022, "formation_energy_eV_per_atom": -0.293, "structure_is_from": "our own calculations"}], "energy_above_that_mixture_meV_per_atom": -41}, "structure": {"cell": {"a": 3.986, "b": 13.914, "c": 10.329}, "sites": [["Tl", "4c", 0, 0.2558, 0.25], ["Cu", "4c", 0, 0.5366, 0.25], ["Pu", "4a", 0, 0, 0], ["S", "4c", 0, 0.9416, 0.25], ["S", "8f", 0, 0.3774, 0.5615]], "relaxed_in": "r²SCAN", "before_relaxation": {"source": "a calculated one from the Open Quantum Materials Database", "space_group": "Cmcm", "cell": {"a": 3.962, "b": 13.959, "c": 10.212}, "sites": [["Tl", "4c", 0, 0.2531, 0.25], ["Cu", "4c", 0, 0.5349, 0.25], ["Pu", "4a", 0, 0, 0], ["S", "4c", 0, 0.9395, 0.25], ["S", "8f", 0, 0.3775, 0.5604]]}}, "notes_on_the_results": {"notes": ["Through its 8 S, Tl shares faces with 2 Tl, edges with 4 Tl, 3 Cu and 6 Pu, and corners with 4 Cu and 4 Pu. Through its 4 S, Cu shares edges with 3 Tl and 4 Pu, and corners with 4 Tl and 2 Cu (Cu–S–Cu 113°). Through its 6 S, Pu shares edges with 6 Tl, 4 Cu and 2 Pu, and corners with 4 Tl and 2 Pu (Pu–S–Pu 145°).", "The formation energy is relative to hcp Tl, fcc Cu, distorted δ-Pu (not its usual form, antiferromagnetic in r²SCAN, unlike the real metal) and orthorhombic S₈.", "The CuS in the mixture lies 8 meV per atom below a measured form, which is in space group P6_3/mmc (COD 9009723).", "The relaxed crystal is itself among the listed phases, one from Alexandria.", "The magnetic order is undecided, since the lowest states are too close to rank with confidence.", "The band gap is indirect, from Γ to a point near k = (0.44, 1, 0). Both edges of the gap belong to the majority spin. The least direct gap within one spin lies at a point near k = (0.23, 1, 0). r²SCAN puts the filled 5f levels of plutonium too high and the empty ones too low, so the real gap may be much wider than r²SCAN's. Here k is in the reciprocal axes of the conventional cell.", "Spin–orbit coupling changes the gap by at most a third, and on average narrows the direct gaps by under a third of the least one, so the bands are taken not to be inverted by it."]}, "run_times": {"relaxation_and_ground_state": ["The learned potential PET-OMat, first guess at the structure, which DFT may not use (12 atoms): 9 s on 4 vCPUs (AMD EPYC).", "r²SCAN single point, 4 runs (12 atoms, spin-polarised): from 43 s (48 k-points) to 59 s (96 k-points, light settings) on 4 vCPUs (AMD EPYC), summing to 3.5 min.", "r²SCAN single point, 10 runs (spin-polarised): from 28 s (12 atoms, 144 k-points, light settings) to 1.9 min (48 atoms, 36 k-points, light settings) on 16 vCPUs, summing to 8.6 min.", "r²SCAN relaxation, 3 runs (spin-polarised): from 52 s (12 atoms, 144 k-points, 2 steps) to 3.6 min (12 atoms, 80 k-points, 11 steps) on 16 vCPUs, summing to 6.0 min.", "r²SCAN single point with band energies, 2 runs (12 atoms, 144 k-points, spin-polarised): 34 s (bands at 18 k-points) and 43 s (bands at 101 k-points) on 16 vCPUs (AMD EPYC).", "r²SCAN single point with band energies (12 atoms, 40 k-points, bands at 17 k-points, spin-polarised): 46 s on 4 vCPUs (AMD EPYC).", "r²SCAN+SOC single point with band energies, 2 runs (12 atoms, 40 k-points): 2.4 min (bands at 17 k-points) and 5.7 min (with a search for the band edges over many further k-points) on 16 vCPUs (AMD EPYC).", "Together these used 6.7 vCPU-hours."]}}